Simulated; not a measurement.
{"material": "amorphous As₂₆In₁₇Se₅₇", "nominal_atomic_percent": {"As": 26.0, "In": 17.0, "Se": 57.0}, "how_its_cells_were_made": "A learned potential (a NEP) cooled 6 melts of about 100 atoms (starting temperature 1200 K) at 0.7 K/ps, under 0.3 GPa, and another, PET-MAD, annealed them. VASP, in r²SCAN+rVV10 without spin, then relaxed each glass's atoms and volume at 0 K. The melts were cooled under a load, which was chosen to bring six trial glasses near their measured densities. So fast a quench leaves more disorder than a real glass has, and the composition may really crystallise or unmix.", "cell": "Number 6 of 6. One cell's values scatter about the glass's.", "atoms_in_the_cell": {"As": 27, "In": 17, "Se": 58}, "structure": {"method": "A learned potential's quench, last relaxed in r²SCAN+rVV10 by our DFT code.", "cubic_cell_side_angstrom": 14.157, "positions_angstrom": {"As": [[12.57, 3.59, 5.81], [1.78, 12.15, 7.89], [13.46, 6.61, 12.45], [8.99, 8.64, 7.31], [4.83, 1.48, 12.0], [6.77, 0.27, 6.98], [14.11, 12.23, 13.25], [8.54, 12.6, 1.6], [5.9, 13.06, 12.01], [3.24, 10.66, 13.77], [9.79, 12.38, 13.55], [12.97, 10.44, 11.82], [10.09, 0.43, 4.82], [3.49, 3.68, 9.68], [5.16, 2.13, 6.52], [8.4, 9.31, 0.92], [3.76, 5.83, 4.31], [2.41, 7.84, 10.5], [9.56, 9.76, 4.42], [11.27, 5.88, 2.7], [2.43, 11.83, 3.03], [4.78, 7.4, 13.1], [2.26, 7.71, 12.97], [9.09, 6.92, 0.64], [11.91, 2.7, 9.88], [9.27, 10.03, 12.87], [4.39, 4.55, 2.26]], "In": [[12.82, 13.05, 9.42], [0.97, 1.35, 1.69], [8.19, 2.3, 2.17], [4.5, 13.74, 1.06], [9.1, 1.68, 11.87], [5.7, 6.74, 7.65], [0.77, 1.49, 7.99], [0.4, 5.19, 1.57], [12.37, 7.85, 5.89], [7.12, 4.66, 13.29], [13.1, 2.68, 13.28], [1.49, 8.78, 4.61], [0.48, 5.37, 8.2], [13.16, 11.98, 5.58], [7.25, 4.52, 4.91], [5.07, 10.18, 10.14], [6.4, 10.66, 6.55]], "Se": [[4.44, 11.06, 1.83], [2.73, 7.4, 2.78], [12.01, 4.9, 7.75], [8.12, 10.55, 8.49], [1.06, 13.65, 6.04], [7.19, 5.83, 1.6], [11.98, 4.79, 12.16], [3.13, 0.06, 3.21], [5.36, 12.78, 9.73], [12.99, 7.28, 1.65], [5.94, 6.82, 4.9], [2.41, 10.24, 10.75], [5.07, 12.89, 6.34], [13.73, 13.47, 2.63], [3.72, 1.58, 8.41], [6.62, 2.68, 11.11], [11.82, 0.98, 11.74], [4.52, 9.13, 7.62], [3.18, 12.95, 13.05], [13.26, 9.8, 4.09], [7.03, 0.16, 0.78], [4.57, 5.08, 12.9], [5.41, 7.66, 10.79], [1.23, 13.64, 9.84], [0.92, 10.53, 0.47], [12.87, 3.08, 1.69], [12.23, 1.01, 7.99], [5.73, 2.86, 3.38], [9.48, 3.64, 4.04], [7.69, 0.14, 4.72], [3.06, 10.78, 5.13], [1.08, 3.41, 10.01], [14.08, 7.31, 10.17], [11.19, 11.56, 10.68], [3.34, 5.35, 7.97], [9.22, 3.16, 14.04], [8.18, 6.66, 8.43], [8.46, 13.29, 11.68], [1.38, 5.42, 13.11], [10.08, 7.21, 4.47], [10.36, 10.04, 2.14], [10.59, 12.43, 5.75], [0.72, 7.7, 6.85], [11.55, 9.23, 13.32], [1.28, 1.65, 13.32], [11.24, 8.74, 8.07], [12.44, 13.02, 0.68], [2.15, 3.62, 2.78], [9.59, 3.01, 9.67], [7.25, 10.08, 4.13], [13.82, 10.95, 8.0], [0.81, 3.43, 6.15], [4.77, 2.14, 0.05], [13.11, 5.49, 4.35], [10.12, 0.2, 2.37], [6.19, 10.82, 12.7], [8.53, 6.75, 12.48], [6.7, 3.77, 7.39]]}}, "density": {"method": "The volume that VASP's r²SCAN+rVV10 gave after the learned potential's quench.", "known_error": "It was about 4% under the measured density in 32 chalcogenide glasses and films.", "g_per_cm3": 5.01}, "thermal_conductivity": {"method": "Calculated by the harmonic theory of Allen and Feldman, in r²SCAN+rVV10 without spin, by our plane-wave PAW DFT code. That relaxed the cell's atoms again at its volume, to 0.003 eV/Å, and found its force constants by perturbation theory, at 300 eV and Γ. They were interpolated to 4×4×4 wavevectors, with the long-ranged forces of the Born charges. A mode's diffusivity sums its couplings to the others by the heat flux, and we gave that sum's delta function a Gaussian's standard deviation of 0.38 meV, which is four spacings of the lower half of the modes. The modes have Bose–Einstein statistics, and the structure is frozen at every temperature. Anharmonicity, the long free paths of sound waves, any electrons' heat and a film's interfaces are left out.", "known_error": "It usually reads low, and it failed its check on changes. For about 35 chalcogenide glasses and films at room temperature, it gave a median of about 0.75 of the measured value, and 0.6 to 1.15 for eight in ten. Most bulk selenides read about 0.7, as did Ge₂Sb₂Te₅, the best-measured film, while one laboratory's films and two Te-rich glasses mostly read high. It followed the changes among bulk Ge–Ga–Se glasses, but among like tellurides it did worse than assuming none. Other temperatures are unchecked, and many such glasses soften or crystallise below 600 K.", "at_300_k_w_per_m_k": 0.181, "along_x_y_and_z_at_300_k_w_per_m_k": [0.184, 0.204, 0.156], "by_temperature_w_per_m_k": {"100 K": 0.161, "150 K": 0.173, "200 K": 0.178, "250 K": 0.18, "300 K": 0.181, "400 K": 0.183, "500 K": 0.183, "600 K": 0.184}}, "dielectric_response": {"method": "Perturbation theory in r²SCAN+rVV10 by our DFT code, on one shifted k-point, with the ions' part from the harmonic modes at Γ. One soft mode can dominate that part in a cell.", "known_error": "These weren't checked against measurements, and defect levels in a quenched cell's gap can inflate them. In 99 chalcogenide cells the electronic constant was a median 6% above that of a method in VASP, and the static one 9%. In this cell, the program warned that the k-points may be too few for this response.", "electronic_dielectric_constant": 9.71, "static_dielectric_constant": 20.2, "mean_born_charges_e": {"As": 1.76, "In": 3.2, "Se": -1.76}}, "run_times": ["r²SCAN+rVV10 relaxation, perturbation theory with a field and Allen–Feldman sums in our DFT code (102 atoms): 979 s on 16 vCPUs (AMD EPYC)."]}